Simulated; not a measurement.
{"formula": "SrIrAuGa2", "space_group": "P4/nmm", "property": "orbital make-up of the electronic states", "method": {"name": "r²SCAN, with Löwdin's projections of the states", "program": "our DFT code", "known_error": "In our tests on 61 crystals, our DFT code and VASP agreed within 0.05 eV on a centre and 1 point on a share nine times in ten, but another choice of orbitals often changes a share by 10 to 60% of itself, and typically moves a centre by 0.1 eV, or by 0.3 for an early metal's d and 0.7 for a metal's p."}, "notes": ["Our DFT code projects the states on free atoms' orbitals, made orthogonal by Löwdin's method, and our own script averages over energy, so counts and shares are approximate.", "A shell's centre is the mean energy of the middle 80% of its filled states, over all its element's atoms, and its marks are the means around their 10% and 90% points. Its count includes its share of the bonds, so a formally empty shell has one too.", "Energies are from the Fermi level, and states are counted down to −12 eV, or −17 for Ga 4s and Ga 4p. A shell may have gaps between its marks, so its centre is a mean and needn't be a level. Weight in a distant band can pull a mark far out, and the centre too.", "Densities of states are of both spins, and are converged to about 5%, except beside narrow peaks and in dips. Those at the Fermi level are averaged over about 0.1 eV, so beside a steep edge they take in its tail.", "The rest of the states lies in shells that aren't named, such as most elements' outer s, or in no orbital, as between the atoms. Most metals' empty p shells aren't projected on, so their neighbours' counts and shares take in part of that weight.", "The empty d shell of Sr is projected on for the shares, and not for the counts.", "The d shell of Sr is wide enough to take in part of the neighbours' states, so its weight at the Fermi level can be too high.", "These states are calculated without spin–orbit coupling, which would split Au 5d and Ir 5d."], "structure": {"origin_choice": 2, "cell": {"a": 4.484, "c": 10.068}, "sites": [["Sr", "2c", 0.25, 0.25, 0.2533], ["Ir", "2c", 0.25, 0.25, 0.6187], ["Au", "2a", 0.75, 0.25, 0], ["Ga", "2b", 0.75, 0.25, 0.5], ["Ga", "2c", 0.25, 0.25, 0.8617]], "relaxed_in": "r²SCAN", "starting_structure": "a calculated one from the Open Quantum Materials Database"}, "values": {"filled_shells": {"Ir 5d": {"electrons_per_atom": 8.3, "centre_eV": -2.42, "lower_mark_eV": -4.2, "upper_mark_eV": -1.2}, "Au 5d": {"electrons_per_atom": 9.6, "centre_eV": -5.01, "lower_mark_eV": -6.3, "upper_mark_eV": -3.7}, "Ga 4s": {"electrons_per_atom": 1.4, "centre_eV": -6.67, "lower_mark_eV": -8.8, "upper_mark_eV": -1.9}, "Ga 4p": {"electrons_per_atom": 2.3, "centre_eV": -3.22, "lower_mark_eV": -6.5, "upper_mark_eV": -0.4}}, "states_at_the_fermi_level_per_eV_per_atom": 0.47, "mean_states_per_eV_per_atom_in_ranges_from_the_fermi_level": {"−1.5 to 0 eV": 0.41, "−0.3 to 0 eV": 0.48, "0 to 0.3 eV": 0.49, "0 to 1.5 eV": 0.45}, "shares_at_the_fermi_level_percent": {"Ga 4p": 40, "Ir 5d": 23, "Sr 4d": 16, "Ga 4s": 7, "Au 5d": 5, "the rest": 10}, "states_at_the_fermi_level_per_eV_per_atom_of_its_element": {"Sr 4d": 0.38, "Ir 5d": 0.53, "Au 5d": 0.11, "Ga 4s": 0.084, "Ga 4p": 0.47}}, "ground_state": {"method": "r²SCAN", "program": "our DFT code", "energy_above_hull_meV_per_atom": 41, "magnetic_order": "none"}, "notes_on_the_results": {"notes": ["Within 1.5 eV of the Fermi level the density of states, per eV and atom and averaged over about 0.1 eV, is highest (0.67) at the lower end of that range. Within 1.5 eV of the Fermi level it is lowest (0.30) at −1.25 eV."]}, "run_times": {"this_property": ["Our DFT code, r²SCAN single point with density of states, 2 runs (10 atoms, 256 k-points, 1,575-point k-mesh for the density of states): 22 s each on 16 vCPUs (AMD EPYC).", "Of these, the runs added for the analysis of the shells (methods run: r²SCAN) used 5.9 vCPU-minutes.", "Of these, the runs added for the analysis of the Fermi level (methods run: r²SCAN) used 5.9 vCPU-minutes.", "A calculation may also rest on runs that weren't added for it."]}}